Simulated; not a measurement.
{"reaction": "SnH3(nPr) → SnH2 + C3H8", "what": "Reductive elimination of H–nPr from trihydrido(propyl)tin, in the gas", "ligands": {"nPr": "propyl"}, "about": "Each species is calculated as one uncharged molecule in vacuum, in its lowest form found, whatever its form in a real solid, liquid or vapour. Molecules are chosen to fill series, and some have never been made.", "series": ["Reductive elimination of H–nPr from MH3(nPr), in the gas", "Reductive elimination of H–X from SnH3X, in the gas"], "method": {"program": "The DFT code, in Gaussian basis sets, with all electrons and scalar relativity (X2C).", "structures": "Shapes, conformers and spins were searched with the learned potential OrbMol-v2. The lowest few of each spin were then relaxed in PBE0-D3(BJ), which also gave the harmonic vibrations. That used x2c-TZVPPall on C and H, and the energies' basis on other atoms.", "energies": "Single points on those structures, each with a search for lower electronic states, in x2c-TZVPPall (quadruple zeta from K on) with added diffuse functions, and with no counterpoise correction. Open shells are unrestricted, and so is a singlet where that lowers it. Each species has the spin that is lowest in ωB97M-V, which is the main method. ωB97M(2) is a double hybrid.", "CCSD(T)": "On restricted Hartree–Fock orbitals, in x2c-TZVPPall, plus MP2's change on going to x2c-QZVPPall with added diffuse functions. Hf to Hg instead have cc-pwCVTZ-PP and cc-pwCVQZ-PP, with core potentials. The valence is correlated, with any shells just under it, and the rest is frozen. It isn't extrapolated to a complete basis.", "thermal_terms": "An ideal gas at 1 bar, of rigid rotors with PBE0-D3(BJ)'s unscaled harmonic vibrations. The entropy of modes under about 100 cm⁻¹ is damped by Grimme's formula. Only one conformer counts, so entropies and free energies of floppy molecules are rough. All the methods share these terms, and the spin–orbit shift.", "charges_and_bond_orders": "Intrinsic charges and spin populations come from the DFT code's own form of intrinsic atomic orbitals, and bond orders are Wiberg–Mayer indices in similar orbitals.", "spin_orbit_coupling": "Its shift is that of self-consistent two-component PBE0, in a triple-zeta basis with spin–orbit core potentials on heavy atoms. A light degenerate radical has its first-order lowering instead, and a free F, Cl or Br atom has its hydride's shift plus that lowering (an atom's from the DFT code's built-in PBE atom)."}, "check_against_measurements": "This reaction counts as unchecked, as the check had too few cases like it. On 16 measured enthalpies of reductive elimination (of H2, CH4, SiH4 or a halogen, mostly from groups 13 and 14), ωB97M-V is off by a mean of 11 kJ/mol (3.7%), and passes the marks that were set beforehand.", "check_of_the_search": "Of 139 random reactions that were searched again, with 2.5 times the effort and other random starts, 0 of 263 species and 2 of 32 saddles came out over 4 kJ/mol lower. The largest fall in a barrier was 41 kJ/mol (13%). The reaction enthalpies moved by a mean of 0.1 kJ/mol (0.04%). That leaves out 1 whose repeat hadn't ended.", "products_less_reactants": {"enthalpy_at_298_K_kJ_per_mol": {"ωB97M-V": 53.3, "PBE0-D3(BJ)": 58.3, "r²SCAN-D4": 59.5, "ωB97M(2)": 57.0, "CCSD(T)": 51.6}, "agreement": "The 5 values agree on its sign. They span 8 kJ/mol, or 15% of ωB97M-V's.", "its_parts_kJ_per_mol": {"ωB97M-V electronic energy": 52.4, "spin–orbit shift": -1.1, "PBE0-D3(BJ) zero-point energy": -0.6, "heating to 298 K": 2.6}, "PBE0-D3(BJ)_entropy_at_298_K_J_per_mol_K": 144, "ωB97M-V_Gibbs_energy_at_1_bar_kJ_per_mol": {"298 K": 10, "500 K": -19, "700 K": -48}, "D3(BJ)_dispersion's_part_of_PBE0's_value_kJ_per_mol": 8.2}, "barrier": {"path": "One step, in the reactant's spin, in which a hydrogen moves from the centre to the ligand, which leaves. No other mechanism was searched, and one may be faster.", "search": "It's the lowest found in 24 tries with the learned potential OrbMol-v2, refined in PBE0-D3(BJ). Only the potential's own saddle, which lies close by, was followed downhill to both sides.", "check_against_measurements": "This reaction counts as unchecked, as the check had too few cases like it. A check on 9 measured activation energies (of β-hydride elimination from alkyls of B, Al and Ga, and of the decay of SiH4, Si2H6 and GeH4) missed its marks, as only 5 gave a saddle in PBE0. With ωB97M-V added for such saddles, 9 of the same cases give one, and ωB97M-V is off by a mean of 10 kJ/mol (6.3%), and most on Si2H6, whose saddle lies under its products. Its changes between like molecules are 83% off, and too few are clear for a verdict.", "from_the_separate_reactants_to_the_saddle_without_tunnelling": {"enthalpy_at_298_K_kJ_per_mol": {"ωB97M-V": 232.4, "PBE0-D3(BJ)": 214.2, "r²SCAN-D4": 200.7, "ωB97M(2)": 230.7, "CCSD(T)": 213.8}, "agreement": "The 5 values agree on its sign. They span 32 kJ/mol, or 14% of ωB97M-V's.", "its_parts_kJ_per_mol": {"ωB97M-V electronic energy": 238.0, "spin–orbit shift": -0.1, "PBE0-D3(BJ) zero-point energy": -5.0, "heating to 298 K": -0.5}, "PBE0-D3(BJ)_entropy_at_298_K_J_per_mol_K": 4, "ωB97M-V_Gibbs_energy_at_1_bar_kJ_per_mol": {"298 K": 231, "500 K": 230, "700 K": 229}, "D3(BJ)_dispersion's_part_of_PBE0's_value_kJ_per_mol": -1.9}, "saddle_in_PBE0-D3(BJ)": {"imaginary_wavenumber_cm⁻¹": 1102, "breaking": [{"bond": "Sn–H", "length_Å": 1.699, "order": 0.78}, {"bond": "Sn–C", "length_Å": 2.512, "order": 0.79}], "forming": [{"bond": "C–H", "length_Å": 1.808, "order": 0.17}], "moving_hydrogen's_intrinsic_charge_e": 0.02, "centre's_intrinsic_charge_e": 0.29, "atoms_Å": "Sn 0.000 0.000 0.000; H -0.061 0.858 -1.480; H -1.274 0.518 1.017; H 1.544 0.042 0.710; C 0.804 1.570 3.301; C 1.933 1.769 2.306; C 1.469 1.841 0.873; H 1.172 1.593 4.328; H 0.049 2.352 3.195; H 0.305 0.610 3.148; H 2.458 2.703 2.545; H 2.674 0.972 2.426; H 0.722 2.617 0.711; H 2.271 1.942 0.145"}}, "rates": {"method": "Transition-state theory for this one path, with no tunnelling or recrossing. It's capped where the step or its reverse would outrun the collisions of hard spheres 5 Å across. It's the forward rate alone, in the high-pressure limit, so a small molecule at a reactor's pressure can be far slower, and a surface far faster. The rates aren't checked against measurements, and an error of 10 kJ/mol changes one 8-fold at 300 °C. The methods share their entropies, whose error can be tenfold too, and isn't in the spread.", "200 °C": {"log10_of_the_rate_per_s": {"ωB97M-V": -12.4, "PBE0-D3(BJ)": -10.4, "r²SCAN-D4": -8.9, "ωB97M(2)": -12.2, "CCSD(T)": -10.4}, "spread_across_methods_in_powers_of_ten": 3.5, "in_ωB97M-V": {"set_by": "the saddle", "ΔH_kJ_per_mol": 232, "log10_of_the_prefactor_of_exp(−ΔH/RT)_per_s": 13.2}}, "300 °C": {"log10_of_the_rate_per_s": {"ωB97M-V": -7.8, "PBE0-D3(BJ)": -6.2, "r²SCAN-D4": -5.0, "ωB97M(2)": -7.7, "CCSD(T)": -6.2}, "spread_across_methods_in_powers_of_ten": 2.9, "in_ωB97M-V": {"set_by": "the saddle", "ΔH_kJ_per_mol": 231, "log10_of_the_prefactor_of_exp(−ΔH/RT)_per_s": 13.2}}, "400 °C": {"log10_of_the_rate_per_s": {"ωB97M-V": -4.6, "PBE0-D3(BJ)": -3.2, "r²SCAN-D4": -2.2, "ωB97M(2)": -4.5, "CCSD(T)": -3.2}, "spread_across_methods_in_powers_of_ten": 2.5, "in_ωB97M-V": {"set_by": "the saddle", "ΔH_kJ_per_mol": 231, "log10_of_the_prefactor_of_exp(−ΔH/RT)_per_s": 13.3}}}, "species": [{"species": "SnH3(nPr)", "name": "trihydrido(propyl)tin", "formula": "C3H10Sn", "spin": "singlet", "starts_relaxed": {"by the learned potential": 24, "by DFT, until clearly higher": 3}, "in_PBE0-D3(BJ)": {"bonds_to_the_centre": [{"ligand": "H", "count": 3, "distances_Å": {"Sn–H": 1.712}, "bond_order": 0.95, "relaxed_force_constant_N_per_m": 216, "ligand's_intrinsic_charge_e": -0.14}, {"ligand": "nPr", "count": 1, "distances_Å": {"Sn–C": 2.149}, "bond_order": 0.91, "relaxed_force_constant_N_per_m": 210, "ligand's_intrinsic_charge_e": -0.24}], "angles_degrees": {"C–Sn–H": [110, 111], "H–Sn–H": [109]}, "centre's_charge_e": {"intrinsic": 0.68, "Bader": 1.42}, "dipole_moment_D": 0.97, "highest_filled_level_eV": -7.81, "orbital_gap_eV": 7.56, "zero_point_energy_kJ_per_mol": 297.6, "entropy_at_298_K_J_per_mol_K": 354, "strongest_harmonic_infrared_bands_[cm⁻¹,km/mol]": [[687, 260], [726, 80], [1924, 494], [3038, 42], [3116, 82]], "atoms_Å": "Sn 0.000 0.000 0.000; H -1.416 -0.924 0.269; H 0.990 -0.079 1.396; H 0.861 -0.672 -1.320; C 0.374 4.371 -0.956; C 0.738 2.923 -0.666; C -0.485 2.050 -0.423; H -0.260 4.445 -1.843; H -0.177 4.810 -0.120; H 1.263 4.982 -1.128; H 1.400 2.885 0.205; H 1.320 2.522 -1.502; H -1.070 2.430 0.419; H -1.146 2.060 -1.295"}}, {"species": "SnH2", "name": "tin dihydride", "formula": "H2Sn", "spin": "singlet", "spins_tried": ["singlet", "triplet"], "starts_relaxed": {"by the learned potential": 18, "by DFT, until clearly higher": 6}, "in_PBE0-D3(BJ)": {"bonds_to_the_centre": [{"ligand": "H", "count": 2, "distances_Å": {"Sn–H": 1.774}, "bond_order": 0.97, "relaxed_force_constant_N_per_m": 176, "ligand's_intrinsic_charge_e": -0.16}], "angles_degrees": {"H–Sn–H": [91]}, "centre's_charge_e": {"intrinsic": 0.32, "Bader": 0.84}, "dipole_moment_D": 0.67, "highest_filled_level_eV": -6.62, "orbital_gap_eV": 3.63, "zero_point_energy_kJ_per_mol": 25.4, "entropy_at_298_K_J_per_mol_K": 230, "strongest_harmonic_infrared_bands_[cm⁻¹,km/mol]": [[786, 76], [1730, 846]], "atoms_Å": "Sn 0.000 0.000 0.000; H 1.169 0.105 -1.330; H 1.075 -1.102 0.882"}}, {"species": "C3H8", "name": "propane", "formula": "C3H8", "smiles": "CCC", "spin": "singlet"}], "run_times": ["search over shapes, conformers and spins, with the learned potential OrbMol-v2, 3 runs (3 to 14 atoms): 14 to 62 s each on 4 vCPUs (AMD EPYC).", "PBE0-D3(BJ) relaxations and vibrations, in the DFT code, 3 runs (3 to 14 atoms): 12 to 102 s each on 4 vCPUs (AMD EPYC).", "single points in four functionals, with PBE0's charges and bond orders, in the DFT code, 4 runs (3 to 14 atoms): 17 to 202 s each on 4 vCPUs (AMD EPYC).", "PBE0 single points without and with spin–orbit coupling, in the DFT code, 4 runs (3 to 14 atoms): 4 to 13 s each on 4 vCPUs (AMD EPYC).", "CCSD(T) in a triple-zeta basis, and MP2 in a quadruple-zeta one, in the DFT code, 2 runs (14 atoms): 44 to 45 s each on 16 vCPUs (AMD EPYC).", "CCSD(T) in a triple-zeta basis, and MP2 in a quadruple-zeta one, in the DFT code (3 atoms): 6 s on 4 vCPUs (AMD EPYC).", "CCSD(T) in a triple-zeta basis, and MP2 in a quadruple-zeta one, in the DFT code (11 atoms): 12 s on 8 vCPUs (AMD EPYC).", "search for the saddle point, with the learned potential OrbMol-v2 (14 atoms): 254 s on 4 vCPUs (AMD EPYC).", "PBE0-D3(BJ) saddle search and vibrations, in the DFT code (14 atoms): 146 s on 4 vCPUs (AMD EPYC)."]}